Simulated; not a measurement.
{"formula": "Fr2LiAcBr6", "space_group": "Fm-3m", "property": "electric field gradients and quadrupole couplings", "method": {"name": "r²SCAN+rVV10", "program": "dft", "known_error": "In our tests on 74 crystals, 83 quadrupole couplings of various elements lay typically 10% from the measured ones, and within 25% four times in five, though small ones can be far off."}, "notes": ["The gradients are for atoms at rest. Vzz is the tensor's principal value of largest size. A coupling is the size of eQVzz/h, for the isotope's tabulated quadrupole moment Q (Stone, IAEA, INDC(NDS)-0833, 2021).", "The values leave out spin–orbit coupling.", "The remaining notes are on the crystal's structure and ground state.", "Nearly all the compounds of Fr from which the hull is built are copies of like elements' compounds, so a missing competing phase is likelier than usual.", "The gap of a halide in r²SCAN+rVV10 is typically 25 to 35% too narrow, by our tests."], "structure": {"cell": {"a": 11.39}, "sites": [["Fr", "8c", 0.25, 0.25, 0.25], ["Li", "4a", 0, 0, 0], ["Ac", "4b", 0.5, 0.5, 0.5], ["Br", "24e", 0.2374, 0, 0]], "relaxed_in": "r²SCAN+rVV10", "starting_structure": "a guess, made by putting other elements into another crystal's structure, with its cell estimated from like compounds, by learned potentials and a fit to DFT's volumes"}, "values": {"sites": {"Fr": {"Vzz_1e21_V_per_m2": 0.0}, "Li": {"Vzz_1e21_V_per_m2": 0.0}, "Ac": {"Vzz_1e21_V_per_m2": 0.0}, "Br": {"Vzz_1e21_V_per_m2": 5.21, "asymmetry": 0.0, "Vzz_axis": "along ⟨100⟩ (along its bonds to Ac and Li)", "isotope": "79Br", "quadrupole_coupling_size_MHz": 38.9, "highest_NQR_line_MHz": 19.4}}}, "ground_state": {"method": "r²SCAN+rVV10", "program": "dft", "energy_above_hull_meV_per_atom": 26, "magnetic_order": "none"}, "notes_on_the_results": {"notes": ["Among the atoms of Br, Vzz lies along 3 different directions.", "By Löwdin's projections, Br's p orbital along the axis of Vzz holds 1.79 electrons, and the two across it 1.87 each on average. These counts move charge from anions to cations, so they compare only between sites with like neighbours, and to about 0.03 electron. In our tests an imbalance of under 0.2 electron followed the gradient poorly."]}, "run_times": {"this_property": ["r²SCAN+rVV10 single point with electric field gradients (10 atoms, 5×5×5 k-mesh): 22 s on 4 vCPUs (Intel Xeon).", "r²SCAN+rVV10 single point (10 atoms, 5×5×5 k-mesh): 26 s on 4 vCPUs (Intel Xeon).", "Together these used 3.2 vCPU-minutes."]}}